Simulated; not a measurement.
{"formula": "Na6Mn3Br14", "space_group": "P3", "property": "orbital make-up of the electronic states", "method": {"name": "r²SCAN+U+rVV10 (U = 1.7 eV on Mn), with Löwdin's projections of the states", "program": "our DFT code", "known_error": "In our tests on eleven compounds of Cr to Ni, VASP's U, which acts on other orbitals than our DFT code's, gave the d states 1 to 9 points more of the valence edge, in one made the lowest empty state another band's, and moved the d states' centre up by up to 0.4 eV and the anion's p down by up to 0.6 in the five where those were compared, while another choice of orbitals often changes a share by 10 to 60% of itself."}, "notes": ["Our DFT code projects the states on free atoms' orbitals, made orthogonal by Löwdin's method, and our own script averages over energy, so counts and shares are approximate.", "A shell's centre is the mean energy of the middle 80% of its filled states, over all its element's atoms, and its marks are the means around their 10% and 90% points. Its count includes its share of the bonds, so a formally empty shell has one too.", "Energies are from the valence-band top, and states are counted down to −12 eV, or −17 for Br 4p. A shell may have gaps between its marks, so its centre is a mean and needn't be a level. Weight in a distant band can pull a mark far out, and the centre too.", "The U lowers the filled states of the shell that it acts on and raises the empty ones, so these figures depend on its size.", "The shares of the highest filled and the lowest empty state are means over any states that are degenerate with them. Those within 0.3 eV can differ, since a flatter band nearby can outweigh that state.", "The rest of the states lies in shells that aren't named, such as most elements' outer s, or in no orbital, as between the atoms. Most metals' empty p shells aren't projected on, so their neighbours' counts and shares take in part of that weight.", "These states are calculated without spin–orbit coupling, which would split Br 4p.", "The remaining notes are on the crystal's structure and ground state.", "In our tests on five chlorides and bromides, the gap in r²SCAN with a U was up to 1.5 eV too narrow.", "r²SCAN+U+rVV10 can choose the wrong magnetic order, or give one to a crystal that really has none."], "caution": "The crystal's structure or ground state is in some doubt; see the notes after the results.", "structure": {"cell": {"a": 10.75, "c": 6.753}, "sites": [["Na", "3d", 0.0616, 0.4668, 0], ["Na", "3d", 0.2467, 0.2074, 0.4973], ["Mn", "1a", 0, 0, 0.0866], ["Mn", "1b", "1/3", "2/3", 0.5962], ["Mn", "1c", "2/3", "1/3", 0.5197], ["Br", "1a", 0, 0, 0.719], ["Br", "1b", "1/3", "2/3", 0.2281], ["Br", "3d", 0.0394, 0.2303, 0.2395], ["Br", "3d", 0.1593, 0.7285, 0.7592], ["Br", "3d", 0.4571, 0.1818, 0.7356], ["Br", "3d", 0.5112, 0.3863, 0.3038]], "relaxed_in": "r²SCAN+U+rVV10 (U = 1.7 eV on Mn)", "starting_structure": "a calculated one from the Alexandria database"}, "values": {"filled_shells": {"Mn 3d": {"electrons_per_atom": 5.2, "centre_eV": -3.16, "lower_mark_eV": -4.6, "upper_mark_eV": -0.8}, "Br 4p": {"electrons_per_atom": 5.6, "centre_eV": -1.47, "lower_mark_eV": -3.0, "upper_mark_eV": -0.4}}, "shares_within_0.3_eV_of_the_valence_band_top_percent": {"Br 4p": 90, "Mn 3d": 9, "the rest": 1}, "shares_within_0.3_eV_of_the_conduction_band_bottom_percent": {"Br 4p": 72, "Mn 3d": 25, "the rest": 3}, "shares_of_the_highest_filled_state_percent": {"Br 4p": 85, "Mn 3d": 14, "the rest": 1}, "shares_of_the_lowest_empty_state_percent": {"Br 4p": 71, "Mn 3d": 26, "the rest": 3}, "other_spins_edge_below_the_valence_band_top_eV": 0.18, "other_spins_edge_above_the_conduction_band_bottom_eV": 2.27, "top_and_bottom_have_opposite_spins": false}, "ground_state": {"method": "r²SCAN+U+rVV10", "program": "our DFT code", "energy_above_hull_meV_per_atom": 75, "magnetic_order": "ferromagnetic", "kind_of_order_is_decided_in_this_method": false}, "notes_on_the_results": {"notes": ["The remaining notes are on the crystal's structure and ground state.", "The magnetic order is undecided, since the lowest states are too close to rank with confidence.", "The gap depends on the order: in r²SCAN+U+rVV10 and on the same k-points, another state, with a net moment of 3.0 μB per formula unit, has a gap that is 0.08 eV wider."]}, "run_times": {"this_property": ["Our DFT code, r²SCAN+U+rVV10 single point with density of states (23 atoms, 80 k-points, 288-point k-mesh for the density of states, spin-polarised): 6.7 min on 16 vCPUs (Intel Xeon)."]}}